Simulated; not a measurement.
{"formula": "Ta4Ir5Sb5", "space_group": "I-4", "property": "refractive index and optical absorption", "method": {"name": "r²SCAN by independent particles, moved to HSE06's gap, without excitons, local fields, phonons or spin–orbit coupling", "program": "dft", "known_error": "In our tests on 54 crystals with direct gaps over 1.2 eV, it missed the refractive index measured below the gap by 3% on average, while Abbe numbers were about a quarter too high, and absorption near the edge was often only half the measured."}, "notes": ["If p, d or f levels of Ir and Sb form a band edge, spin–orbit coupling mixes them, which can brighten a weak or forbidden transition, though not one that parity forbids.", "The onsets share the error of HSE06's gap. In our tests on nine compounds of Pd, Pt or Ir without moments, none an oxide, fluoride or chloride, HSE06 missed the measured gap by 0.3 eV on average, either way.", "Coordinates of k are in the reciprocal axes of the conventional cell."], "caution": "Some of these results are doubtful; see the notes after them.", "values": {"refractive_index_at_long_wavelengths": 3.83, "electronic_permittivity": 14.7, "refractive_index_at_589_nm": 4.66, "refractive_index_at_589_nm_by_polarisation": {"across c": 4.66, "along c": 4.67}, "birefringence_at_long_wavelengths": 0.017, "birefringence_at_589_nm": 0.014, "abbe_number": null, "onset_of_direct_absorption_at_1_per_μm_eV": 2.17, "onset_above_band_gap_eV": 0.61, "onset_of_direct_absorption_at_10_per_μm_eV": 2.39, "direct_absorption_at_589_nm_per_μm": 0.38, "efficiency_of_an_ideal_solar_cell_0.5_μm_thick_by_direct_absorption_percent": 13.3}, "structure": {"cell": {"a": 9.732, "c": 6.221}, "sites": [["Ta", "8g", 0.0974, 0.1983, 0.2538], ["Ir", "2a", 0, 0, 0], ["Ir", "8g", 0.1089, 0.715, 0.4758], ["Sb", "2c", 0, 0.5, 0.25], ["Sb", "8g", 0.089, 0.2185, 0.7572]], "relaxed_in": "r²SCAN", "starting_structure": "a calculated one from the Open Quantum Materials Database"}, "ground_state": {"method": "r²SCAN", "program": "dft", "energy_above_hull_meV_per_atom": 0, "magnetic_order": "none"}, "notes_on_the_results": {"notes": ["Every transition is moved up by 0.48 eV, which makes the least direct gap 2.06 eV, as in HSE06. The band gap in HSE06 is 1.56 eV, and without phonons nothing is absorbed between the two.", "The transition across r²SCAN's least direct gap, at the zone-boundary point k = (0.5, 0.5, 0), is weak: its Kane energy 2|p|²/m is 0.07 eV, as a mean over polarisations (0.11 across c and 0.00 along c). The first transition at that point whose mean Kane energy is 1 eV or more lies 1.14 eV higher.", "Up to 9 eV, the mean ε₂, smoothed by 0.1 eV, has a peak of 24 at 3.6 eV.", "Light of 589 nm lies above the direct gap, so the index there is the real part of a complex one, which we haven't tested and which can change fast with the wavelength. The mean index rises by 0.9821 from 656 to 486 nm, for an Abbe number of 3.7, which doesn't count, since the crystal absorbs at or near those wavelengths.", "Sunlight (AM1.5G) offers 27.0 mA/cm² above the band gap of 1.56 eV, of which a film 500 nm thick on a mirror, with no reflection at its front, absorbs 11.7 by direct transitions. With only the radiative loss of a perfect absorber with that gap, a film's efficiency would be 13.3%. With so indirect a gap a real film also absorbs with a phonon's help, as silicon does, and could be far more efficient.", "Spin–orbit coupling, which is left out, narrows the least direct gap by 0.13 eV, and may move the onsets by as much.", "The remaining notes are on the crystal's structure and ground state.", "Without spin–orbit coupling, a narrow gap in r²SCAN of a compound of Sb, Te, Hg or Tl can be too wide as well as too narrow."]}, "run_times": {"this_property": ["HSE06 single point with band energies (14 atoms, 81 k-points, bands at 6 k-points): 63 s on 16 vCPUs (AMD EPYC).", "r²SCAN single point with independent-particle optics (14 atoms, 81 k-points, 208 bands, k·p interpolation between the k-points): 2.2 min on 4 vCPUs (AMD EPYC).", "r²SCAN single point with independent-particle optics (14 atoms, 81 k-points, 1 k-point for the optics, 69 empty bands): 40 s on 4 vCPUs (AMD EPYC).", "Together these used 28 vCPU-minutes."]}}